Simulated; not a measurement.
{"formula": "Cs2MgH4", "space_group": "I4/mmm", "property": "electronic permittivity and Born charges", "method": {"name": "HSE06 perturbation theory, with the ions held, on the structure from r²SCAN", "program": "dft", "known_error": "In our tests of HSE06 on 19 crystals without moments, the electronic permittivity was typically 2% from the measured one, and at worst 35% too low."}, "notes": ["The indices and the reflectance, at normal incidence, hold well below the gap and above the vibrations, and the polarisability is by Clausius and Mossotti's relation. A single permittivity is a mean over directions, and the single index and the reflectance follow from the mean electronic permittivity. The principal indices are listed lowest first, and the birefringence is their spread.", "Tensors have x along a and y in the plane of a and b, and a Born tensor is that of the atom at its site's listed position, with a row for each direction of the field. An element's sites are numbered in the structure's order.", "The structure's stability wasn't tested in HSE06.", "The remaining notes are on the crystal's structure and ground state.", "The measured crystal that matches it was made under high pressure, and may be only metastable at normal pressure.", "The gap in r²SCAN is typically 20 to 30% too narrow, by our tests."], "structure": {"cell": {"a": 4.291, "c": 14.844}, "sites": [["Cs", "4e", 0, 0, 0.3535], ["Mg", "2a", 0, 0, 0], ["H", "4c", 0, 0.5, 0], ["H", "4e", 0, 0, 0.1305]], "relaxed_in": "r²SCAN", "starting_structure": "a measured one, of the deuterated compound, from the Crystallography Open Database"}, "values": {"electronic_permittivity": 3.37, "refractive_index": 1.84, "principal_refractive_indices": [1.796, 1.855, 1.855], "birefringence": 0.059, "reflectance_below_the_gap": 0.087, "electronic_polarisability_Å3_per_formula_unit": 14.4, "electronic_permittivity_tensor": [[3.44, 0, 0], [0, 3.44, 0], [0, 0, 3.22]], "born_charges_e": [{"site": "Cs", "mean": 1.12, "tensor": [[1.13, 0, 0], [0, 1.13, 0], [0, 0, 1.1]]}, {"site": "Mg", "mean": 1.86, "tensor": [[2.05, 0, 0], [0, 2.05, 0], [0, 0, 1.5]]}, {"site": "H1", "mean": -1.03, "tensor": [[-0.94, 0, 0], [0, -1.33, 0], [0, 0, -0.81]]}, {"site": "H2", "mean": -1.03, "tensor": [[-1.02, 0, 0], [0, -1.02, 0], [0, 0, -1.04]]}]}, "ground_state": {"method": "r²SCAN", "program": "dft", "energy_above_hull_meV_per_atom": 6, "magnetic_order": "none"}, "run_times": {"this_property": ["HSE06 single point (7 atoms, 25 k-points): 6 s on 16 vCPUs (Intel Xeon).", "HSE06 DFPT permittivity and Born charges with their ground state (7 atoms, 25 k-points, 36-point k-mesh for the field's response in a reduced basis, 480-point k-mesh for the sum of the electric susceptibility, 3×3×3 k-mesh for the exact exchange in that response): 7.3 min on 16 vCPUs (Intel Xeon).", "Together these used 2.0 vCPU-hours."]}}